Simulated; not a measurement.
{"material": "A free film of polar orthorhombic (Pca2₁) ZrO2 with (001) faces, 6 layers of cations thick, at its crystal's own lattice, with 2 × (H2O taken up) on each face of the cell", "series": ["A free film of polar orthorhombic (Pca2₁) ZrO2 with (001) faces, 6 layers of cations thick, at its crystal's own lattice, with both faces ended alike. What changes is the ending.", "A free film of polar orthorhombic (Pca2₁) ZrO2 with (001) faces, 6 layers of cations thick, at its crystal's own lattice, with 2 × (H2O taken up) on each face of the cell. What changes is what cancels the polarisation's bound charge.", "A free film of a compound in the phase polar orthorhombic (Pca2₁) with (001) faces, 6 layers of cations thick, at its crystal's own lattice, with 2 × (H2O taken up) on each face of the cell. What changes is the compound.", "A free film of ZrO2 with faces that come from the fluorite cube's {100}, 6 layers of cations thick, at its crystal's own lattice, with 2 × (H2O taken up) on each face of the cell. What changes is the phase and its face.", "A free film of polar orthorhombic (Pca2₁) ZrO2 with (001) faces, 6 layers of cations thick, at its crystal's own lattice, with n × (H2O taken up) on each face of the cell. What changes is the number n.", "A free film of polar orthorhombic (Pca2₁) ZrO2 with (001) faces, at its crystal's own lattice, with 2 × (H2O taken up) on each face of the cell. What changes is the thickness."], "method": "Plane-wave PAW DFT in VASP 6.6.1, with static nuclei and a 600 eV cutoff, on a neutral periodic film of Zr12O28H8 with 14 Å of vacuum and a dipole correction. It was cut from the crystal's r²SCAN+rVV10 structure (indexed on a cell of 5.273, 5.062 and 5.085 Å at 90.0°, 90.0° and 90.0°), with a face of 5.062 × 5.273 Å at 90.0°. Energies are on a 2×2 k-mesh that is shifted off Γ. Levels are on a 2×2 one with Γ, which can miss a band's edge, and so are HSE06's energies, as differences from r²SCAN+rVV10's. One-shot HSE06 is HSE06's energy and levels on r²SCAN+rVV10's orbitals, without self-consistency. There is no vibrational energy, substrate or electrode. The learned potential PET-MAD, with an electrostatic term of ours, relaxed 1086 arrangements of a face on 1 cut of the crystal, with the inside held, and then 70 whole films. It also relaxed 3 starts made from the forms that like films take at another thickness or strain, in a smaller cell or in a like compound. With steps from PET-MAD, r²SCAN+rVV10 relaxed 6 structures, and this is the lowest. The others ended +0.10, +0.17, +0.18, +0.57 and +0.57 eV from it. One that only DFT keeps may have little or no barrier against leaving its phase. No larger cell was searched, and no other phase unless this film or a like one fell into it. Every atom was free, with no symmetry. The other functionals' values are single points on that structure and on its crystal's. By our own marks, a film keeps its phase if at most a twentieth of its middle layers' bonds break, as few are new, and as vectors they lie within 0.35 Å of the crystal's on average. A bond that moves by over 1.2 Å counts as broken.", "known_errors": ["r²SCAN+rVV10's adsorption energies of water, with no vibrations, against 10 heats measured on oxides' powders: 39% off on average (our mark is 25%), and 10 are too large in size; the changes between them are 59% off (mark 50%), and 26 of 33 go the right way. This missed our marks.", "r²SCAN+rVV10's adsorption energies of water and ammonia, with no vibrations, against 6 from thermal desorption off single faces of TiO2 and MgO: 24% off on average (our mark is 25%), and 5 are too large in size; the changes between them are 40% off (mark 50%), and 6 of 6 go the right way. This met our marks.", "r²SCAN+rVV10's surface energies with water, against 7 measured on powders: 62% off on average (our mark is 25%), and 0 are too large in size; the changes between them are 92% off (mark 50%), and 13 of 17 go the right way. This missed our marks.", "The crystals' ionisation energies in HSE06, one-shot or self-consistent, against 9 from photoemission on oxides and GaN: 7% off on average (our mark is 10%), and 3 are too large in size; the changes between them are 71% off (mark 50%), and 24 of 27 go the right way. This missed our marks.", "A search with twice the effort, from another seed, found a lower form, by over 0.02 J/m², in 3 of 34 films with an ending or moved ions that keep their phase. The largest gain was 0.09 J/m², or 8% of their mean surface energy.", "The records give the forms so found, but a film with no such start may have missed as much.", "With hydrogen on the faces, the levels depend on which of several nearly tied arrangements is lowest. In 33 of our first 94 watered films with several forms, those within 0.1 eV of each other differed by over 0.5 eV in the vacuum's step, and by up to 1.9 eV, or 30% of an ionisation energy.", "In PBEsol, Quantum ESPRESSO's energies for each area differ from VASP's by 1.1% on average, in 82 of our bare films.", "On average over the 319 of our bare ZrO2 films that had both, one-shot HSE06 differs from self-consistent HSE06 by 0.2% in the energy for each area, +0.05 eV (+0.6%) in the ionisation energy and +0.12 eV (+2.4%) in the gap."], "doubts": ["Some of these results are doubtful; see the notes after them."], "thickness_at_the_crystal's_density_nm": 1.53, "r²SCAN+rVV10_phase": "Of the 42 bonds that its middle has as cut, it has broken 2, and it has made 4 new. As vectors they lie 0.56 Å from the crystal's. The coordination there is 6.7. So it has left its phase, as it was cut. Of the compound's crystals that we calculated, each turned and strained to fit, the nearest to its middle is monoclinic (P2₁/c), with the atoms a root-mean-square 0.17 Å off, and the next is non-polar orthorhombic (Pbcn), at 0.31 Å. That is no close fit.", "energies": {"about": "The film's energy over that of its crystal and the gases, for the area of its two faces, so it's their mean. The cell takes up 4 H2O, as free molecules at 0 K.", "excess_energy_J_per_m2": {"r²SCAN+rVV10": -0.135, "r²SCAN": -0.203, "PBEsol": -0.257, "LDA": -0.598, "one-shot HSE06": -0.159, "HSE06": -0.165}, "the_compound's_usual_phase": "monoclinic (P2₁/c)", "the_film's_energy_over_that_phase's_crystal_and_the_gases_meV_per_cation": {"r²SCAN+rVV10": -2.8, "r²SCAN": -6.5, "PBEsol": -19.1, "LDA": -125.8, "one-shot HSE06": 18.3, "HSE06": 17.0}, "its_own_crystal's_part_of_that_meV_per_cation": {"r²SCAN+rVV10": 34.8, "r²SCAN": 50.0, "PBEsol": 52.3, "LDA": 40.1, "one-shot HSE06": 62.4, "HSE06": 62.7}, "coverage": "7.49 × (H2O taken up) per nm²", "energy_of_the_change_from_the_bare_film_eV": {"for": "each (H2O taken up)", "r²SCAN+rVV10": -1.547, "r²SCAN": -1.357, "PBEsol": -1.358, "LDA": -1.912, "one-shot HSE06": -1.196, "HSE06": -1.2, "methods_agree_on_the_sign": "yes"}}, "r²SCAN+rVV10_stress": {"about": "The film's stress beyond its crystal's, as the mean of its two faces. It's positive where a face would shrink, and x is along the cell's first axis.", "excess_stress_N_per_m": {"xx": -5.43, "yy": -6.47, "xy": 0.14}}, "r²SCAN+rVV10_polarisation": {"the_crystal's_bound_charge_by_formal_charges": "0.91 e on each face of the cell (55 μC/cm²), positive on the bottom"}, "levels_eV": {"the_top's_vacuum_over_the_bottom's": {"r²SCAN+rVV10": 0.34, "r²SCAN": 0.34, "PBEsol": 0.34, "LDA": 0.35, "HSE06": 0.35}, "about_the_edges": "Against the vacuum beside each face. The film's own edges are its last filled and first empty levels, wherever in the film they lie.", "the_film's_own_edges": {"r²SCAN+rVV10": {"top": {"ionisation_energy": 5.57, "electron_affinity": 1.03}, "bottom": {"ionisation_energy": 5.23, "electron_affinity": 0.69}, "gap": 4.54}, "one-shot HSE06": {"top": {"ionisation_energy": 6.32, "electron_affinity": 0.84}, "bottom": {"ionisation_energy": 5.98, "electron_affinity": 0.5}, "gap": 5.48}, "HSE06": {"top": {"ionisation_energy": 6.27, "electron_affinity": 1.0}, "bottom": {"ionisation_energy": 5.92, "electron_affinity": 0.65}, "gap": 5.27}}}, "r²SCAN+rVV10_structure": {"about": "Coordinations are Hoppe's effective ones, with their weighted bond lengths. An anion's charge is Bader's, with its hydrogens'. A face's anions are those down to 1.2 Å under its outer layer of cations.", "space_group_within_0.05_A": "P1", "its_cut_leaves_two_like_faces": false, "the_crystal": {"coordination": 6.8, "bond_A": 2.148, "bader_charge_e": 2.68, "anions": ["4 O on 3 cations at 2.12 Å, -1.33 e", "4 O on 4 cations at 2.19 Å, -1.35 e"]}, "layers_of_cations_from_the_top": {"coordination": [6.7, 6.7, 6.7, 6.7, 6.7, 6.7], "bond_A": [2.138, 2.13, 2.128, 2.128, 2.131, 2.138], "bader_charge_e": [2.7, 2.68, 2.68, 2.68, 2.68, 2.7]}, "spacings_between_them_A": [2.778, 2.36, 2.809, 2.365, 2.767], "their_changes_from_the_crystal's_percent": [9.3, -7.2, 10.5, -7.0, 8.8], "each_face's_anions_and_any_foreign_ones_inside": {"top": ["2 O on 3 cations at 2.09 Å, -1.30 e", "4 OH on 2 cations at 2.21 Å, -0.70 e"], "bottom": ["2 O on 3 cations at 2.10 Å, -1.31 e", "4 OH on 2 cations at 2.21 Å, -0.70 e"]}, "cell_A": [[5.062, 0.0, 0.0], [0.0, 5.273, 0.0], [0.0, 0.0, 31.4]], "fractional_positions": {"H": "0.9950 0.4595 0.7772; 0.4768 0.4918 0.7635; 0.7689 0.7989 0.7500; 0.2925 0.1824 0.7448; 0.1805 0.3239 0.2537; 0.8135 0.8238 0.2537; 0.4883 0.0391 0.2228; 0.5056 0.5392 0.2228", "O": "0.0659 0.4185 0.7497; 0.9169 0.9191 0.7472; 0.5551 0.5574 0.7377; 0.4266 0.0593 0.7359; 0.9561 0.5315 0.6719; 0.0301 0.0343 0.6699; 0.4637 0.7950 0.6568; 0.5290 0.2944 0.6559; 0.9986 0.3188 0.5882; 0.9953 0.8177 0.5881; 0.4984 0.8537 0.5750; 0.4964 0.3547 0.5748; 0.0414 0.8875 0.5073; 0.9532 0.3871 0.5073; 0.5416 0.1225 0.4912; 0.4527 0.6226 0.4912; 0.9964 0.6553 0.4236; 0.9976 0.1553 0.4235; 0.4956 0.1928 0.4105; 0.4985 0.6928 0.4104; 0.0263 0.7132 0.3423; 0.9677 0.2133 0.3423; 0.5299 0.9851 0.3275; 0.4639 0.4850 0.3275; 0.9354 0.9584 0.2626; 0.0585 0.4586 0.2626; 0.4291 0.1075 0.2495; 0.5647 0.6075 0.2495", "Zr": "0.2079 0.7410 0.7078; 0.7718 0.2283 0.7075; 0.7106 0.5853 0.6195; 0.2831 0.0846 0.6188; 0.7849 0.0874 0.5440; 0.2092 0.5871 0.5440; 0.7098 0.4232 0.4545; 0.2844 0.9232 0.4545; 0.2127 0.4255 0.3792; 0.7812 0.9255 0.3792; 0.2719 0.7835 0.2911; 0.7222 0.2836 0.2911"}}, "notes_on_the_results": {"doubts": ["This film has left the phase that it was cut from, so its values are those of what it became, and its energy for each area isn't that phase's surface energy. ", "The bare film leaves this phase, so the energy of the change from it includes that, and is only rough. "]}, "run_times": ["a crystal's r²SCAN+rVV10 relaxation in VASP, with steps from PET-MAD, 10 runs (12 to 24 atoms): 274 to 1,537 s each on 16 vCPUs (AMD EPYC, Intel Xeon).", "a search of the faces with the learned potential PET-MAD, 5 runs (36 to 48 atoms): 276 to 656 s each on 16 vCPUs (AMD EPYC, Intel Xeon).", "a film's r²SCAN+rVV10 relaxation in VASP, with steps from PET-MAD, 23 runs (36 to 48 atoms): 473 to 2,896 s each on 16 vCPUs (AMD EPYC, Intel Xeon).", "relaxations with the learned potential PET-MAD, 3 runs (36 to 48 atoms): 42 to 82 s each on 8 vCPUs (AMD EPYC).", "a film's single points in VASP, in r²SCAN+rVV10, r²SCAN, PBEsol and the LDA, with Bader's charges by critic2, 2 runs (36 to 48 atoms): 558 to 731 s each on 16 vCPUs (AMD EPYC).", "a film's one-shot HSE06 single point in VASP, after one in r²SCAN+rVV10, 2 runs (36 to 48 atoms): 393 to 469 s each on 16 vCPUs (AMD EPYC).", "a film's HSE06 single point in VASP, after one in r²SCAN+rVV10, 2 runs (36 to 48 atoms): 1,813 to 2,939 s each on 32 vCPUs (AMD EPYC, Intel Xeon).", "a crystal's single points in VASP, in r²SCAN+rVV10, r²SCAN, PBEsol and the LDA, with Bader's charges by critic2 (12 atoms): 222 s on 8 vCPUs (AMD EPYC).", "a crystal's one-shot HSE06 single point in VASP, after one in r²SCAN+rVV10, 3 runs (12 atoms): 152 to 197 s each on 8 vCPUs (AMD EPYC).", "a crystal's HSE06 single point in VASP, after one in r²SCAN+rVV10 (12 atoms): 718 s on 16 vCPUs (AMD EPYC).", "a crystal's single points in VASP, in r²SCAN+rVV10, r²SCAN, PBEsol and the LDA, with Bader's charges by critic2, 2 runs (12 atoms): 179 to 240 s each on 16 vCPUs (AMD EPYC).", "a crystal's HSE06 single point in VASP, after one in r²SCAN+rVV10, 2 runs (12 atoms): 1,148 to 1,197 s each on 32 vCPUs (AMD EPYC).", "a crystal's r²SCAN+rVV10 relaxation in VASP, with steps from PET-MAD, 2 runs (12 atoms): 330 to 446 s each on 8 vCPUs (Intel Xeon).", "a molecule's r²SCAN+rVV10 relaxation in VASP, and its single points in the other functionals (3 atoms): 457 s on 16 vCPUs (AMD EPYC)."]}